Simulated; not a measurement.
{"material": "amorphous Ga₀.₈La₀.₂O₁.₅ on GaN", "family": "amorphous insulators on GaN and silicon carbide", "design": {"channel": "GaN", "host": "Ga", "guest": "La", "share": 0.2, "nitrogen": 0}, "what": "one cell of amorphous Ga₀.₈La₀.₂O₁.₅", "formula": "Ga37La9O69", "method": "Quenched from the melt with the learned potential PET-MAD, which also gave the vibrations, and relaxed with its cell in r²SCAN (our DFT code). The gap with vibrations is from one snapshot, so its difference from the gap at rest is noisy. A gap is at Γ. It passes over one filled level for every 20 anions, and up to as many empty ones that are spread over fewer than ten atoms. The optical permittivity is from r²SCAN in VASP.", "check_against_measurements": {"summary": "Barriers for holes were compared with 18 photoemission values from three groups, mostly of simple oxides on GaN. A change of insulator within one group's values was 0.63 eV off, against 1.03 eV for predicting no change, but among the metal oxides alone it was hardly better than predicting no change. Barriers for electrons failed the same check (1.6 eV off, no better than no change), and oxynitrides, the interface's own dipole and the other properties are unchecked.", "properties": {"barrier for holes": {"bar": "missed, with an error in a change of 0.63 eV, where 0.5 was allowed and predicting no change gives 1.03", "least_change_taken_as_resolved": "0.65 eV"}}, "failed": {"barrier for electrons": "an error in a change of 1.63 eV, against a bar of 0.50 and 1.60 for predicting no change"}}, "known_limit": "Against 12 measured cases on GaN and SiC, ten of this method's conduction edges were within about 0.8 eV, as often high as low. MgO's was about 3 eV too low, and that of an oxide of Al and Ti 1.5 eV too high. So a change in the barrier for electrons between insulators was no better than predicting none.", "caveats": ["By our own rule, a cell is partly crystallised if its cations' strongest Bragg peak is over half a perfect crystal's. Glassy ones have 0.15 to 0.4 of it, and some lie between.", "The hybrid's gaps of these glasses can miss those of real films by about 2 eV either way. Silica's is 9.9 eV against a measured 8.9 (Afanas'ev and Stesmans, 2000), and MgO's barriers on GaN are 2.3 eV for holes and 0.1 for electrons, against a measured 1.2 and 2.8 (Supardan and colleagues, 2019)."], "quench_ps": 14.1, "partly_crystallised": false, "density_g_cm3": 5.225, "optical_permittivity_zz": 3.546, "gap_ev": {"r2scan": 3.079, "hse06": 4.178, "dielectric_dependent_pbe0": 5.227, "dielectric_dependent_pbe0_with_vibrations": 4.931}, "cations": {"Ga": {"anions_around": 4.297, "median_bond_angstrom": 1.872}, "La": {"anions_around": 7.222, "median_bond_angstrom": 2.495}}, "largest_force_left_ev_angstrom": 0.057, "structure_from_learned_potential": {"lattice_angstrom": [[11.632, 0.0, 0.0], [0.0, 11.632, 0.0], [0.0, 0.0, 11.632]], "sites_fractional": [["O", 0.7243, 0.4215, 0.7118], ["O", 0.8018, 0.4368, 0.4522], ["O", 0.2124, 0.9795, 0.1497], ["O", 0.5643, 0.4179, 0.525], ["Ga", 0.6991, 0.5406, 0.9631], ["O", 0.0415, 0.8409, 0.8779], ["O", 0.6514, 0.6426, 0.4853], ["Ga", 0.3827, 0.2773, 0.7841], ["Ga", 0.809, 0.1674, 0.5832], ["Ga", 0.2279, 0.2076, 0.4631], ["O", 0.883, 0.0399, 0.6505], ["Ga", 0.599, 0.3263, 0.6724], ["Ga", 0.2556, 0.9654, 0.5617], ["O", 0.0853, 0.1791, 0.5263], ["Ga", 0.4761, 0.1805, 0.2235], ["O", 0.1768, 0.9823, 0.7034], ["Ga", 0.2578, 0.5149, 0.437], ["Ga", 0.6962, 0.7203, 0.1719], ["Ga", 0.842, 0.3631, 0.8155], ["Ga", 0.9929, 0.1733, 0.3976], ["O", 0.4414, 0.2851, 0.6349], ["O", 0.8031, 0.8858, 0.8583], ["O", 0.6368, 0.9614, 0.698], ["O", 0.6585, 0.1911, 0.6119], ["Ga", 0.258, 0.1169, 0.067], ["Ga", 0.6561, 0.4972, 0.4263], ["O", 0.1699, 0.6365, 0.7384], ["O", 0.3399, 0.0272, 0.9699], ["O", 0.0482, 0.7521, 0.2876], ["O", 0.1335, 0.215, 0.0414], ["O", 0.5979, 0.4349, 0.0192], ["Ga", 0.9112, 0.2189, 1.0], ["O", 0.1844, 0.5336, 0.2797], ["La", 0.422, 0.861, 0.092], ["La", 0.0533, 0.1574, 0.73], ["O", 0.9369, 0.9191, 0.0872], ["Ga", 0.3353, 0.5107, 0.9757], ["Ga", 0.3109, 0.5577, 0.721], ["O", 0.3875, 0.4903, 0.1336], ["O", 0.6115, 0.2135, 0.1319], ["O", 0.6261, 0.0778, 0.957], ["O", 0.8057, 0.7589, 0.6647], ["O", 0.2864, 0.7468, 0.1686], ["O", 0.935, 0.5166, 0.2464], ["Ga", 0.8474, 0.4348, 0.5989], ["La", 0.5143, 0.049, 0.5461], ["O", 0.1817, 0.9282, 0.4273], ["O", 0.7627, 0.7695, 0.3011], ["O", 0.0603, 0.7859, 0.6286], ["O", 0.0001, 0.3182, 0.8491], ["La", 0.1805, 0.3411, 0.2106], ["Ga", 0.675, 0.819, 0.9287], ["Ga", 0.4122, 0.7549, 0.8361], ["La", 0.0999, 0.7837, 0.0974], ["O", 0.4962, 0.0222, 0.1882], ["La", 0.4606, 0.7144, 0.5171], ["O", 0.958, 0.0973, 0.9048], ["O", 0.2022, 0.1597, 0.3163], ["O", 0.9257, 0.6671, 0.4704], ["O", 0.0131, 0.3018, 0.3143], ["Ga", 0.6906, 0.8994, 0.3563], ["Ga", 0.0238, 0.6035, 0.3425], ["O", 0.2511, 0.1926, 0.8067], ["Ga", 0.7839, 0.9157, 0.6761], ["O", 0.7367, 0.0092, 0.2453], ["O", 0.5387, 0.2832, 0.8346], ["O", 0.7748, 0.2665, 0.9242], ["O", 0.8403, 0.4946, 0.907], ["O", 0.435, 0.6615, 0.7177], ["O", 0.3488, 0.2253, 0.1429], ["O", 0.3735, 0.6614, 0.9581], ["O", 0.3347, 0.5278, 0.5723], ["O", 0.9998, 0.0298, 0.3109], ["Ga", 0.1506, 0.8163, 0.759], ["Ga", 0.7823, 0.7218, 0.5099], ["Ga", 0.5471, 0.5073, 0.1579], ["Ga", 0.3003, 0.0257, 0.8155], ["O", 0.4897, 0.21, 0.3789], ["O", 0.5233, 0.8614, 0.8901], ["Ga", 0.0587, 0.6248, 0.6086], ["Ga", 0.0969, 0.3543, 0.9648], ["O", 0.9978, 0.6408, 0.0102], ["Ga", 0.6388, 0.0413, 0.1169], ["O", 0.6607, 0.8586, 0.0813], ["Ga", 0.9218, 0.5307, 0.0876], ["O", 0.2927, 0.351, 0.4246], ["O", 0.38, 0.8783, 0.5848], ["O", 0.4387, 0.0672, 0.7509], ["Ga", 0.8883, 0.0231, 0.1936], ["La", 0.9024, 0.675, 0.8251], ["O", 0.3827, 0.5981, 0.3672], ["Ga", 0.9318, 0.9471, 0.931], ["O", 0.965, 0.3697, 0.0698], ["O", 0.2871, 0.8521, 0.8348], ["La", 0.8243, 0.3366, 0.2675], ["O", 0.1084, 0.5539, 0.4779], ["O", 0.8634, 0.1668, 0.1389], ["O", 0.8918, 0.2883, 0.658], ["O", 0.3188, 0.1089, 0.5381], ["Ga", 0.4452, 0.328, 0.4775], ["O", 0.6315, 0.45, 0.278], ["O", 0.8387, 0.1782, 0.4287], ["O", 0.192, 0.4604, 0.0209], ["Ga", 0.1681, 0.0102, 0.2942], ["Ga", 0.6201, 0.2581, 0.9732], ["Ga", 0.5617, 0.0127, 0.8278], ["O", 0.341, 0.4383, 0.8282], ["O", 0.7841, 0.8894, 0.4898], ["O", 0.9428, 0.5354, 0.6749], ["La", 0.9903, 0.8602, 0.4492], ["O", 0.5477, 0.667, 0.1599], ["O", 0.7687, 0.5961, 0.0993], ["O", 0.5504, 0.8923, 0.4193], ["O", 0.6908, 0.6725, 0.8807], ["Ga", 0.3183, 0.6077, 0.2248]]}, "structure_after_r2scan": {"lattice_angstrom": [[11.848, 0.074, -0.104], [0.074, 11.382, -0.089], [-0.104, -0.089, 11.63]], "sites_fractional": [["O", 0.727, 0.4236, 0.7143], ["O", 0.7967, 0.4403, 0.4561], ["O", 0.2042, 0.9738, 0.1549], ["O", 0.561, 0.4217, 0.5263], ["Ga", 0.7012, 0.5411, 0.9571], ["O", 0.0452, 0.8426, 0.8823], ["O", 0.647, 0.6464, 0.4841], ["Ga", 0.3912, 0.2606, 0.7807], ["Ga", 0.8105, 0.1652, 0.5793], ["Ga", 0.2233, 0.2092, 0.4645], ["O", 0.8852, 0.0359, 0.649], ["Ga", 0.6016, 0.328, 0.6717], ["Ga", 0.2582, 0.9652, 0.5651], ["O", 0.0851, 0.1839, 0.5315], ["Ga", 0.4734, 0.1811, 0.2247], ["O", 0.177, 0.9786, 0.7032], ["Ga", 0.2545, 0.5184, 0.4298], ["Ga", 0.6948, 0.7215, 0.1693], ["Ga", 0.8466, 0.3591, 0.817], ["Ga", 0.9966, 0.1761, 0.3984], ["O", 0.446, 0.2821, 0.6327], ["O", 0.8053, 0.8875, 0.8577], ["O", 0.6352, 0.9667, 0.6992], ["O", 0.6624, 0.1924, 0.6046], ["Ga", 0.253, 0.1103, 0.0752], ["Ga", 0.6511, 0.4964, 0.4273], ["O", 0.1842, 0.6282, 0.737], ["O", 0.3347, 0.0227, 0.9753], ["O", 0.0447, 0.7636, 0.2945], ["O", 0.1333, 0.2112, 0.0389], ["O", 0.605, 0.4339, 0.0153], ["Ga", 0.9142, 0.2183, 0.0091], ["O", 0.1903, 0.5334, 0.2738], ["La", 0.4222, 0.8516, 0.0888], ["La", 0.0547, 0.1587, 0.7316], ["O", 0.9329, 0.9193, 0.0885], ["Ga", 0.3393, 0.5061, 0.9718], ["Ga", 0.3227, 0.5465, 0.717], ["O", 0.3958, 0.4854, 0.1278], ["O", 0.604, 0.2156, 0.1307], ["O", 0.6309, 0.0781, 0.9568], ["O", 0.8022, 0.7603, 0.6569], ["O", 0.2868, 0.7401, 0.1607], ["O", 0.9375, 0.5223, 0.2402], ["Ga", 0.8454, 0.4358, 0.6022], ["La", 0.5121, 0.0553, 0.5446], ["O", 0.177, 0.9226, 0.436], ["O", 0.752, 0.769, 0.3046], ["O", 0.0521, 0.7757, 0.6448], ["O", 0.0085, 0.3294, 0.839], ["La", 0.1676, 0.3401, 0.2111], ["Ga", 0.677, 0.8228, 0.9248], ["Ga", 0.4182, 0.7511, 0.8311], ["La", 0.0961, 0.7799, 0.1054], ["O", 0.4965, 0.0193, 0.1859], ["La", 0.4621, 0.7143, 0.5155], ["O", 0.9588, 0.1012, 0.9062], ["O", 0.1797, 0.1559, 0.322], ["O", 0.9171, 0.6741, 0.4644], ["O", 0.0095, 0.3125, 0.3238], ["Ga", 0.6851, 0.9071, 0.3552], ["Ga", 0.0108, 0.6149, 0.3454], ["O", 0.2512, 0.1923, 0.806], ["Ga", 0.7801, 0.9189, 0.678], ["O", 0.7334, 0.0133, 0.2448], ["O", 0.5474, 0.2792, 0.8306], ["O", 0.7808, 0.2673, 0.929], ["O", 0.8432, 0.4955, 0.9086], ["O", 0.441, 0.6544, 0.7124], ["O", 0.3381, 0.2195, 0.1571], ["O", 0.3866, 0.6575, 0.9536], ["O", 0.3338, 0.5162, 0.5663], ["O", 0.9939, 0.0238, 0.3173], ["Ga", 0.1525, 0.8141, 0.7656], ["Ga", 0.7757, 0.7282, 0.4981], ["Ga", 0.551, 0.5058, 0.1531], ["Ga", 0.2988, 0.0245, 0.8199], ["O", 0.487, 0.2133, 0.3806], ["O", 0.5252, 0.8624, 0.8862], ["Ga", 0.0719, 0.6139, 0.6173], ["Ga", 0.103, 0.3526, 0.9593], ["O", 0.995, 0.643, 0.007], ["Ga", 0.6348, 0.0414, 0.116], ["O", 0.6633, 0.8599, 0.0781], ["Ga", 0.9198, 0.5308, 0.0793], ["O", 0.2878, 0.3492, 0.4193], ["O", 0.3847, 0.8811, 0.5887], ["O", 0.4347, 0.0762, 0.7598], ["Ga", 0.8831, 0.0206, 0.1998], ["La", 0.9013, 0.6783, 0.8185], ["O", 0.3826, 0.5978, 0.3658], ["Ga", 0.9334, 0.9485, 0.9333], ["O", 0.9733, 0.3686, 0.0664], ["O", 0.2924, 0.8484, 0.8318], ["La", 0.8251, 0.3435, 0.272], ["O", 0.1099, 0.5664, 0.473], ["O", 0.8668, 0.1697, 0.1471], ["O", 0.8896, 0.2859, 0.6604], ["O", 0.317, 0.1101, 0.5372], ["Ga", 0.4379, 0.3355, 0.4798], ["O", 0.6326, 0.4509, 0.2768], ["O", 0.8444, 0.1808, 0.4279], ["O", 0.1982, 0.4599, 0.0164], ["Ga", 0.1579, 0.9998, 0.2998], ["Ga", 0.6262, 0.2593, 0.9722], ["Ga", 0.5609, 0.0165, 0.8279], ["O", 0.3504, 0.4296, 0.8262], ["O", 0.7789, 0.8997, 0.4876], ["O", 0.9491, 0.5333, 0.6723], ["La", 0.9858, 0.8677, 0.4714], ["O", 0.5485, 0.669, 0.1578], ["O", 0.7677, 0.596, 0.0966], ["O", 0.548, 0.8981, 0.4178], ["O", 0.6928, 0.6737, 0.8739], ["Ga", 0.3224, 0.6005, 0.2201]]}, "run_times": ["r²SCAN and HSE06 on the channel's crystal in our DFT code (4 atoms): 11 s on 16 vCPUs (Intel Xeon).", "melt, quench and vibrations of the glass with PET-MAD, 6 runs (115 atoms): 2,805 to 3,115 s each on 4 vCPUs (AMD EPYC).", "r²SCAN relaxation of the glass in our DFT code, 6 runs (115 atoms): 160 to 260 s each on 16 vCPUs (AMD EPYC, Intel Xeon).", "levels of the glass in our DFT code, once with HSE06 and twice with dielectric-dependent PBE0, 6 runs (115 atoms): 448 to 508 s each on 16 vCPUs (AMD EPYC).", "melt and quench of the insulator on the channel with PET-MAD, 10 runs (302 atoms): 1,049 to 3,264 s each on 16 vCPUs (AMD EPYC, Intel Xeon).", "r²SCAN relaxation of the stack in our DFT code, 10 runs (392 atoms): 477 to 1,492 s each on 16 vCPUs (AMD EPYC, Intel Xeon)."]}